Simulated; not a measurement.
{"formula": "ZnIn12Bi3", "space_group": "P4/mmm", "property": "relaxed structure and formation energy", "method": {"name": "r²SCAN", "program": "dft", "known_error": "On alloys and other crystals with few anions or none in our tests, it missed measured formation enthalpies by 0.05 eV per atom and volumes by 1.5% on average. Its competing phases and elements may have used any of our builds. Put on one zero, their energies agreed within 0.13 meV per atom in nine of ten, but about one magnetic run in fifty ended in another state."}, "notes": ["The hull is built from a list of measured and predicted phases of these elements, in the same method. Most of those were relaxed by a learned potential and then loosely by DFT, which in a few left the potential's cell as it was.", "Without spin–orbit coupling, which lowers free atoms of Tl, Pb, Bi and Po, the cohesive energy is too high.", "The states at the Fermi level are averaged over about 0.1 eV.", "A label such as In1 counts that element's sites, in the structure's order.", "The formation energy is relative to hcp Zn, tetragonal In and rhombohedral Bi.", "Our list of phases has no other structure of this formula, so none was compared."], "structure": {"cell": {"a": 5.01, "c": 17.385}, "sites": [["Zn", "1a", 0, 0, 0], ["In", "1c", 0.5, 0.5, 0], ["In", "1d", 0.5, 0.5, 0.5], ["In", "2h", 0.5, 0.5, 0.2468], ["In", "4i", 0, 0.5, 0.1105], ["In", "4i", 0, 0.5, 0.3707], ["Bi", "1b", 0, 0, 0.5], ["Bi", "2g", 0, 0, 0.2335]], "relaxed_in": "r²SCAN", "before_relaxation": {"source": "a calculated one from the Alexandria database", "space_group": "P4/mmm", "cell": {"a": 5.145, "c": 16.852}, "sites": [["Zn", "1a", 0, 0, 0], ["In", "1c", 0.5, 0.5, 0], ["In", "1d", 0.5, 0.5, 0.5], ["In", "2h", 0.5, 0.5, 0.2451], ["In", "4i", 0, 0.5, 0.1104], ["In", "4i", 0, 0.5, 0.3702], ["Bi", "1b", 0, 0, 0.5], ["Bi", "2g", 0, 0, 0.2353]]}}, "values": {"formation_energy_eV_per_atom": 0.055, "energy_above_hull_meV_per_atom": 99, "cohesive_energy_eV_per_atom": 2.26, "band_gap_eV": 0.0, "states_at_fermi_level_per_eV_per_atom": 0.43, "unenhanced_sommerfeld_coefficient_mJ_per_K2_per_mol_of_atoms": 1.02, "density_g_per_cm3": 7.88, "volume_Å3_per_atom": 27.27, "magnetic_order": "none", "formation_energy_with_spin_orbit_eV_per_atom": 0.057, "band_gap_with_spin_orbit_eV": 0.0, "states_at_fermi_level_with_spin_orbit_per_eV_per_atom": 0.45, "dimensions_of_bonding": 3, "is_polar": false, "nearest_neighbours_Å": {"In–In": 3.16, "Zn–In": 3.16, "In–Bi": 3.29}, "neighbours": {"Zn": "8 In at 3.16 Å", "In1": "8 In at 3.16 Å", "In2 and In3": "8 In at 3.30 to 3.45 Å and 4 Bi at 3.54 to 3.55 Å [cuboctahedron]", "In4": "2 Zn at 3.16 Å, 8 In (2 at 3.16, 2 at 3.45 and 4 at 3.54 Å) and 2 Bi at 3.29 Å", "In5": "8 In (2 at 3.30, 2 at 3.37 and 4 at 3.54 Å) and 4 Bi (2 at 3.37 and 2 at 3.46 Å) [cuboctahedron]", "Bi1 and Bi2": "12 In at 3.29 to 3.55 Å"}, "lowest_mixture_of_other_formulas": [{"formula": "In", "space_group": "Cmce", "share_of_atoms": 0.562, "formation_energy_eV_per_atom": -0.019, "lies_below_the_elements_reference": true, "structure_is_by_analogy": true}, {"formula": "InBi", "space_group": "F-43m", "share_of_atoms": 0.375, "formation_energy_eV_per_atom": -0.087, "structure_is_from": "the Materials Project"}, {"formula": "Zn", "share_of_atoms": 0.062}], "energy_above_that_mixture_meV_per_atom": 99}, "notes_on_the_results": {"notes": ["DFT reaches this structure both by itself and after a learned potential has taken the relaxation's first steps. No distortion of lower symmetry was looked for, except any that an order of spins or orbitals brings, so the crystal may be unstable against one.", "The values with spin–orbit coupling rest on a further run, with no atom moved. All the others leave it out. The coupling's change in the states at the Fermi level is only rough, above all near a band's edge, since its tetrahedra aren't corrected for the bands' curvature.", "The InBi in the mixture lies 63 meV per atom below a measured form, which is in space group P4/nmm (COD 9008957).", "No lower state came from starting with parallel or opposed spins."]}, "run_times": {"relaxation_and_ground_state": ["The learned potential PET-MAD, first guess at the structure, which DFT may not use (16 atoms): 11 s on 4 vCPUs (Intel Xeon).", "r²SCAN single point, 9 runs (16 atoms): from 15 s (72 k-points, light settings) to 30 s (32 k-points, spin-polarised) on 4 vCPUs (Intel Xeon), summing to 3.4 min.", "r²SCAN single point, 5 runs (32 atoms, spin-polarised, light settings): from 14 s (36 k-points) to 24 s (50 k-points) on 16 vCPUs, summing to 87 s.", "r²SCAN relaxation, 3 runs (16 atoms): from 15 s (98 k-points, 5 steps) to 40 s (196 k-points, 12 steps) on 16 vCPUs (AMD EPYC), summing to 71 s.", "r²SCAN relaxation, 3 runs (16 atoms, 32 k-points): from 15 s (2 steps) to 55 s (10 steps) on 4 vCPUs, summing to 86 s.", "r²SCAN single point with band energies (16 atoms, 128 k-points, bands at 79 k-points): 23 s on 16 vCPUs (AMD EPYC).", "r²SCAN single point with density of states (16 atoms, 50 k-points, 400-point k-mesh for the density of states): 13 s on 16 vCPUs (AMD EPYC).", "r²SCAN+SOC single point with density of states (16 atoms, 50 k-points, 400-point k-mesh for the density of states): 28 s on 16 vCPUs (AMD EPYC).", "Together these used 79 vCPU-minutes."]}}